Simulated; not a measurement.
{"material": "amorphous SiO₂/largely crystalline HfO₂ with an oxide layer of 75% Ba and 25% V", "family": "dipole layers between amorphous silica and largely crystalline hafnia", "design": {"dopant": "V", "codopant": "Ba", "share": 75}, "added_cations_1e14_per_cm2": {"Ba": 5.44, "V": 1.81}, "method": "Learned potentials made this structure. NEP89 quenched the two films, and PET-MAD relaxed them, and then, with every mass set to 25 u, melted the middle of the stack at 5000 K, held it at 3200 K for 4.5 ps, cooled it to 1400 K in 9 ps and then to 100 K, and relaxed it. r²SCAN at 500 eV (PAW, Γ point, dipole correction) then relaxed it for up to 12 steps, towards 0.12 eV/Å. Atoms tagged 0 stayed where the potentials put them, and those tagged 2 moved as one body. The undoped stacks' and crystalline oxides' values were calculated beforehand in the DFT code, with the same PAW files. A threshold shift is the vacuum step of a blank, which is the same stack with a layer of HfO₂, less this stack's.", "check_against_measurements": "This method missed its check: for six elements, differences between mean shifts were 0.32 V off, where 0.25 was allowed and predicting no change gives 0.44. That supports a large change's direction, and not its size. The other quantities are unchecked. No measured shift was compared for Ba. No measured shift was compared for V.", "limits": "There is no silicon channel, gate metal or fixed charge, and the layer was put at the interface by hand. The potentials have no explicit long-range electrostatics. PET-MAD's energies favour large dipoles more than r²SCAN's do, so it probably exaggerates differences between layers. The slab's free faces can set its gap. The melt's height is fixed by an assumed volume for each oxide, which the added thickness mostly repeats.", "note": "This is one small glass. Its step scatters from glass to glass by 0.6 to 1.2 V, depending on the layer, so only the mean of many is a prediction. A state's shares are as the DFT code divides it among the atoms, and another division would give other shares.", "zero_of_the_shifts": "The blank only adds HfO₂ to HfO₂, which should shift nothing, yet its vacuum step lies 0.26 ± 0.05 V from that of the stack with no layer, for an unknown cause. So the zero of these shifts is unsure by about that much, and those from the blank were mostly more negative than the measured ones.", "threshold_shift_of_all_cells_V": {"mean": -1.229, "standard_error": 0.091, "cells": 128, "mean_from_the_stack_with_no_layer": -0.965}, "r2SCAN": {"vacuum_step_hafnia_less_silica_eV": -0.366, "slab_gap_eV": 3.353, "highest_filled_state_shares": {"O": 0.93, "Si": 0.0, "Hf": 0.05, "Ba": 0.01, "V": 0.0}, "lowest_empty_state_shares": {"O": 0.3, "Si": 0.01, "Hf": 0.01, "Ba": 0.02, "V": 0.66}, "threshold_shift_V": -1.456, "largest_force_left_eV_per_angstrom": 0.06, "dopants": {"Ba": {"effective_coordination_number": 5.2, "oxygen_bond_angstrom": 2.721, "share_of_its_oxygens_on_Si": 0.61, "share_of_its_oxygens_on_Hf": 0.32}, "V": {"effective_coordination_number": 3.77, "oxygen_bond_angstrom": 1.704, "share_of_its_oxygens_on_Si": 0.25, "share_of_its_oxygens_on_Hf": 0.25}}, "Si_O_Si_bridges": 40, "oxygens_on_one_Si": 16, "O_O_bonds": 0}, "structure_from_the_learned_potentials": {"cell_angstrom": [10.5, 10.5, 30.0], "elements": "O O Si O O O O O O Si Si Si Si O O Si O Si O O O Si Si O O Si O O Si O O O O Si O Si Si O O Si O O O O O O O O Si O O O Si O O O O Si Si Si Si O Si Si O O O O O Si O O Hf O O Hf O Hf Hf O O O Hf Hf O O Hf O Hf O Hf O O O Hf O Hf O O O O O Hf O O O O O O O O O O O O O O O O Hf O O Hf Hf O O O Hf O O Hf Hf O O O Hf O O Hf Hf O Hf Hf Hf O Ba O O O Ba Ba V O O O O O Ba O V Ba Ba O", "tags": "1100100101001000111011101110101010011110011010010110010101100001001110102121212121212111222222121111122122221112111121111112112222112222122121221111111111111111111", "positions_angstrom": [[9.943, 0.8, 13.76], [4.346, 8.795, 9.945], [0.344, 5.976, 6.323], [9.718, 9.804, 5.512], [3.132, 4.488, 15.145], [4.152, 6.838, 8.01], [7.251, 0.693, 5.396], [10.155, 5.896, 10.559], [0.529, 8.757, 7.63], [2.971, 8.658, 10.867], [0.458, 9.596, 9.003], [3.5, 6.407, 6.583], [4.46, 6.182, 11.624], [6.832, 5.11, 6.873], [0.654, 3.058, 8.055], [5.507, 4.121, 6.742], [7.122, 10.201, 9.848], [8.255, 9.201, 10.512], [7.842, 5.432, 9.259], [6.113, 8.684, 8.016], [1.395, 2.417, 10.516], [5.446, 3.769, 9.926], [8.645, 6.316, 10.38], [4.323, 5.068, 6.126], [2.333, 8.659, 18.298], [3.299, 9.6, 17.339], [4.514, 2.743, 10.714], [5.189, 3.599, 8.25], [0.333, 2.136, 9.392], [5.562, 2.706, 5.87], [7.912, 6.223, 11.852], [8.28, 10.356, 7.599], [3.045, 9.749, 11.994], [6.818, 10.139, 8.283], [4.544, 0.043, 5.48], [4.468, 5.149, 14.431], [2.548, 4.683, 16.683], [5.552, 7.27, 12.115], [9.77, 9.66, 10.134], [5.759, 1.071, 6.033], [3.595, 9.379, 7.63], [3.964, 5.166, 12.81], [6.953, 3.304, 10.427], [9.48, 6.137, 7.253], [5.341, 10.247, 14.329], [8.721, 3.647, 7.603], [3.735, 7.748, 5.621], [1.76, 9.014, 9.82], [0.486, 8.895, 5.996], [9.285, 2.249, 9.865], [8.235, 7.774, 9.759], [1.92, 6.02, 6.801], [4.563, 8.34, 8.434], [8.937, 3.068, 12.439], [1.916, 9.595, 5.552], [5.053, 5.3, 10.388], [0.292, 7.362, 5.427], [7.129, 7.456, 12.58], [8.206, 2.497, 11.031], [8.717, 0.44, 6.128], [3.476, 9.358, 6.002], [0.119, 4.393, 5.844], [10.071, 3.192, 6.839], [8.68, 1.539, 13.232], [9.642, 1.796, 6.126], [0.574, 0.648, 8.626], [3.072, 7.061, 11.316], [4.462, 8.714, 16.619], [6.63, 10.397, 20.841], [8.234, 5.179, 7.74], [7.79, 8.866, 12.027], [5.866, 0.78, 7.629], [6.646, 5.86, 23.077], [3.211, 0.538, 20.925], [4.898, 6.974, 22.786], [6.608, 6.533, 19.064], [6.645, 4.487, 24.549], [4.737, 4.178, 20.484], [1.399, 3.196, 24.177], [8.054, 7.793, 19.748], [3.148, 4.488, 24.548], [6.665, 5.244, 20.85], [8.398, 8.447, 24.173], [3.278, 6.948, 19.114], [1.4, 9.702, 22.591], [10.014, 7.266, 17.124], [8.538, 4.192, 20.474], [10.456, 3.356, 20.024], [3.146, 5.86, 23.075], [3.147, 9.737, 24.549], [10.148, 0.614, 23.073], [10.147, 4.49, 24.55], [3.148, 2.046, 24.604], [6.648, 7.296, 24.602], [1.495, 9.805, 20.333], [1.399, 4.451, 22.593], [9.917, 6.892, 19.102], [1.353, 0.876, 18.989], [8.915, 10.394, 18.652], [3.089, 6.076, 17.262], [3.057, 8.476, 20.664], [8.396, 4.452, 22.594], [8.398, 3.196, 24.177], [10.048, 5.7, 20.985], [10.148, 2.048, 24.601], [3.147, 7.296, 24.6], [4.898, 1.725, 22.787], [10.148, 7.299, 24.601], [7.52, 1.621, 14.409], [9.612, 2.109, 17.103], [0.826, 6.872, 14.558], [8.396, 9.701, 22.589], [2.809, 3.344, 17.574], [5.048, 2.566, 19.464], [6.742, 6.586, 17.101], [4.077, 0.042, 18.5], [8.397, 6.976, 22.786], [8.45, 5.368, 18.839], [5.214, 8.0, 19.391], [3.216, 1.928, 18.916], [5.761, 1.446, 16.391], [2.818, 3.245, 20.414], [9.803, 1.68, 18.939], [6.647, 0.611, 23.077], [10.133, 0.419, 20.981], [3.21, 5.709, 20.935], [10.147, 9.74, 24.543], [1.399, 8.447, 24.173], [4.897, 9.698, 22.592], [1.399, 1.728, 22.786], [8.524, 9.656, 20.393], [1.37, 4.63, 20.535], [4.898, 4.449, 22.591], [6.648, 2.046, 24.603], [6.648, 9.738, 24.548], [4.898, 8.444, 24.176], [2.405, 10.314, 16.228], [8.397, 1.727, 22.786], [3.147, 0.611, 23.077], [6.112, 7.848, 15.783], [1.397, 6.976, 22.785], [4.738, 9.708, 20.409], [10.146, 5.862, 23.077], [4.898, 3.195, 24.175], [8.064, 2.541, 19.642], [0.655, 4.732, 12.407], [0.92, 4.804, 16.477], [9.194, 5.342, 15.145], [1.32, 6.112, 19.185], [7.539, 3.66, 16.471], [4.69, 2.129, 13.232], [10.468, 6.13, 15.804], [5.659, 4.107, 14.548], [7.821, 1.11, 11.846], [10.457, 8.506, 20.135], [7.288, 9.575, 16.114], [4.864, 5.456, 18.985], [2.902, 8.607, 14.291], [4.686, 6.687, 14.837], [6.491, 0.417, 15.36], [10.134, 10.268, 16.126], [3.315, 1.094, 9.432], [7.228, 7.495, 14.16]]}, "structure_after_r2SCAN": {"cell_angstrom": [10.5, 10.5, 30.0], "elements": "O O Si O O O O O O Si Si Si Si O O Si O Si O O O Si Si O O Si O O Si O O O O Si O Si Si O O Si O O O O O O O O Si O O O Si O O O O Si Si Si Si O Si Si O O O O O Si O O Hf O O Hf O Hf Hf O O O Hf Hf O O Hf O Hf O Hf O O O Hf O Hf O O O O O Hf O O O O O O O O O O O O O O O O Hf O O Hf Hf O O O Hf O O Hf Hf O O O Hf O O Hf Hf O Hf Hf Hf O Ba O O O Ba Ba V O O O O O Ba O V Ba Ba O", "tags": "1100100101001000111011101110101010011110011010010110010101100001001110102121212121212111222222121111122122221112111121111112112222112222122121221111111111111111111", "positions_angstrom": [[9.921, 0.831, 13.734], [4.344, 8.785, 9.944], [0.344, 5.976, 6.323], [9.718, 9.804, 5.512], [3.116, 4.565, 15.077], [4.152, 6.838, 8.01], [7.251, 0.693, 5.396], [10.174, 5.961, 10.501], [0.529, 8.757, 7.63], [2.966, 8.646, 10.853], [0.458, 9.596, 9.003], [3.5, 6.407, 6.583], [4.49, 6.198, 11.596], [6.832, 5.11, 6.873], [0.654, 3.058, 8.055], [5.507, 4.121, 6.742], [7.117, 10.214, 9.847], [8.252, 9.214, 10.506], [7.848, 5.442, 9.257], [6.113, 8.684, 8.016], [1.368, 2.416, 10.53], [5.442, 3.783, 9.914], [8.656, 6.347, 10.353], [4.323, 5.068, 6.126], [2.305, 8.713, 18.211], [3.285, 9.66, 17.288], [4.511, 2.775, 10.722], [5.189, 3.599, 8.25], [0.327, 2.135, 9.389], [5.562, 2.706, 5.87], [7.959, 6.245, 11.846], [8.28, 10.356, 7.599], [3.027, 9.769, 11.952], [6.818, 10.139, 8.283], [4.544, 0.043, 5.48], [4.47, 5.227, 14.406], [2.538, 4.743, 16.618], [5.592, 7.287, 12.061], [9.77, 9.659, 10.13], [5.759, 1.071, 6.033], [3.595, 9.379, 7.63], [4.037, 5.168, 12.776], [6.95, 3.314, 10.402], [9.48, 6.137, 7.253], [5.335, 10.309, 14.287], [8.721, 3.647, 7.603], [3.735, 7.748, 5.621], [1.751, 8.984, 9.809], [0.486, 8.895, 5.996], [9.273, 2.244, 9.839], [8.205, 7.796, 9.738], [1.92, 6.02, 6.801], [4.563, 8.34, 8.434], [8.918, 3.096, 12.406], [1.916, 9.595, 5.552], [5.061, 5.322, 10.348], [0.292, 7.362, 5.427], [7.153, 7.468, 12.567], [8.198, 2.505, 11.006], [8.717, 0.44, 6.128], [3.476, 9.358, 6.002], [0.119, 4.393, 5.844], [10.071, 3.192, 6.839], [8.662, 1.579, 13.212], [9.642, 1.796, 6.126], [0.574, 0.648, 8.626], [3.09, 7.063, 11.319], [4.444, 8.77, 16.573], [6.599, 10.468, 20.786], [8.234, 5.179, 7.74], [7.819, 8.878, 12.024], [5.866, 0.78, 7.629], [6.61, 5.918, 23.017], [3.174, 0.616, 20.859], [4.861, 7.032, 22.726], [6.573, 6.602, 19.027], [6.609, 4.545, 24.489], [4.693, 4.243, 20.427], [1.363, 3.254, 24.117], [8.023, 7.87, 19.677], [3.112, 4.546, 24.488], [6.628, 5.316, 20.791], [8.361, 8.505, 24.113], [3.246, 7.013, 19.057], [1.364, 9.76, 22.53], [9.975, 7.305, 17.048], [8.503, 4.266, 20.415], [10.415, 3.439, 19.959], [3.11, 5.918, 23.014], [3.11, 9.795, 24.489], [10.111, 0.672, 23.013], [10.111, 4.548, 24.49], [3.111, 2.104, 24.544], [6.611, 7.354, 24.542], [1.452, 9.886, 20.287], [1.362, 4.509, 22.533], [9.883, 6.963, 19.042], [1.318, 0.942, 18.92], [8.873, 10.474, 18.595], [3.079, 6.129, 17.208], [3.015, 8.558, 20.59], [8.359, 4.51, 22.534], [8.361, 3.254, 24.117], [10.006, 5.783, 20.919], [10.111, 2.106, 24.541], [3.11, 7.354, 24.54], [4.861, 1.783, 22.726], [10.111, 7.357, 24.541], [7.489, 1.684, 14.371], [9.6, 2.18, 17.042], [0.807, 6.907, 14.488], [8.359, 9.759, 22.529], [2.818, 3.386, 17.467], [5.007, 2.615, 19.435], [6.685, 6.63, 17.059], [4.053, 0.1, 18.445], [8.36, 7.034, 22.725], [8.414, 5.44, 18.779], [5.188, 8.069, 19.35], [3.183, 1.991, 18.847], [5.746, 1.501, 16.359], [2.765, 3.333, 20.302], [9.771, 1.762, 18.881], [6.611, 0.669, 23.016], [10.099, 0.493, 20.918], [3.17, 5.78, 20.877], [10.11, 9.798, 24.483], [1.362, 8.505, 24.113], [4.861, 9.756, 22.532], [1.362, 1.786, 22.726], [8.488, 9.725, 20.331], [1.327, 4.712, 20.48], [4.862, 4.507, 22.531], [6.612, 2.104, 24.542], [6.612, 9.796, 24.488], [4.862, 8.502, 24.115], [2.412, 10.4, 16.172], [8.361, 1.785, 22.725], [3.111, 0.669, 23.017], [6.087, 7.894, 15.749], [1.361, 7.034, 22.724], [4.711, 9.783, 20.348], [10.11, 5.92, 23.017], [4.862, 3.253, 24.115], [8.028, 2.631, 19.553], [0.523, 4.834, 12.478], [0.908, 4.867, 16.421], [9.198, 5.352, 15.056], [1.286, 6.185, 19.122], [7.514, 3.73, 16.499], [4.761, 2.233, 13.251], [10.442, 6.175, 15.738], [5.679, 4.218, 14.594], [7.811, 1.128, 11.829], [10.427, 8.585, 20.052], [7.259, 9.618, 16.082], [4.831, 5.517, 18.934], [2.861, 8.683, 14.269], [4.652, 6.78, 14.763], [6.477, 0.465, 15.335], [10.17, 10.329, 16.113], [3.309, 1.068, 9.544], [7.228, 7.51, 14.146]]}, "run_times": ["melt and quench of 2 cells with the learned potential PET-MAD, 64 runs (163 atoms): 2,195 to 5,053 s each on 4 vCPUs (AMD EPYC, Intel Xeon).", "r²SCAN relaxation, 128 runs (163 atoms): 127 to 901 s each on 16 vCPUs (AMD EPYC, Intel Xeon).", "HSE06 single point, 4 runs (163 atoms): 440 to 866 s each on 16 vCPUs (AMD EPYC, Intel Xeon)."]}